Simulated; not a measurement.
{"material": "amorphous Ti₇₀Nb₃₀ oxide", "nominal_atomic_percent": {"Nb": 9.52, "O": 68.25, "Ti": 22.22}, "how_its_cells_were_made": "The learned potential PET-MAD-S 1.6 cooled 6 melts of about 104 atoms (starting temperature 3400 to 3700 K) at 74 to 82 K/ps, with its pressure corrected to DFT's, to 45% of their starting temperature, and then to 300 K in a few ps. VASP, in r²SCAN+rVV10 without spin, then relaxed each glass's atoms and volume at 0 K. Springs kept the hot anions from pairing. So fast a quench leaves more disorder than a real glass has, and the composition may really crystallise or unmix.", "cell": "Number 5 of 6. One cell's values scatter about the glass's.", "atoms_in_the_cell": {"Nb": 10, "O": 71, "Ti": 23}, "structure": {"method": "A learned potential's quench, last relaxed in r²SCAN+rVV10 by our DFT code.", "cubic_cell_side_angstrom": 10.896, "positions_angstrom": {"Nb": [[2.89, 6.55, 3.18], [9.33, 9.65, 0.83], [3.51, 1.59, 5.92], [8.19, 6.34, 0.42], [7.86, 0.78, 6.4], [9.91, 3.77, 5.81], [2.75, 2.19, 9.05], [0.8, 10.61, 9.25], [3.7, 0.47, 1.62], [9.69, 1.62, 3.23]], "O": [[10.41, 7.1, 3.58], [1.43, 5.34, 3.73], [4.16, 10.49, 6.12], [0.54, 6.43, 8.5], [3.56, 5.71, 5.04], [9.32, 7.89, 0.13], [10.85, 9.34, 1.91], [1.48, 3.82, 9.79], [9.15, 10.44, 6.44], [6.82, 1.94, 10.39], [5.44, 10.41, 9.68], [9.23, 5.06, 4.51], [2.17, 2.63, 7.35], [0.21, 0.82, 7.84], [4.33, 1.47, 7.76], [9.1, 4.07, 7.48], [4.88, 1.73, 4.6], [7.19, 6.91, 4.48], [4.8, 6.57, 2.97], [8.63, 0.03, 2.24], [8.78, 8.91, 4.17], [5.5, 10.66, 1.45], [5.76, 9.27, 3.79], [2.83, 8.22, 3.98], [6.42, 3.72, 8.74], [9.65, 7.11, 6.42], [5.54, 3.06, 1.58], [7.24, 2.7, 5.88], [10.57, 0.09, 4.1], [5.14, 5.09, 0.14], [0.5, 9.04, 5.37], [6.03, 5.35, 6.39], [0.3, 9.38, 7.75], [9.67, 3.02, 10.19], [3.99, 3.67, 9.24], [2.93, 6.61, 10.06], [10.53, 1.74, 1.6], [2.03, 7.18, 1.61], [2.49, 2.98, 4.66], [7.02, 5.73, 1.75], [6.5, 10.84, 7.48], [1.85, 0.62, 5.72], [8.08, 2.55, 3.19], [4.05, 1.7, 10.72], [1.28, 8.83, 9.98], [3.96, 8.68, 8.21], [7.32, 0.47, 4.55], [3.55, 10.71, 3.37], [7.47, 8.85, 1.67], [0.65, 4.46, 6.19], [8.24, 1.6, 8.24], [10.19, 10.69, 10.41], [7.75, 10.12, 10.41], [1.29, 1.45, 10.26], [4.44, 8.3, 0.26], [2.69, 10.12, 0.83], [2.11, 7.51, 6.58], [5.07, 6.3, 8.44], [4.22, 3.52, 6.35], [4.84, 7.8, 5.73], [3.43, 4.62, 2.33], [6.65, 7.48, 10.51], [2.72, 0.09, 8.84], [9.58, 5.55, 1.53], [9.73, 1.89, 5.63], [2.56, 1.98, 2.03], [8.21, 5.14, 9.97], [10.72, 3.28, 3.73], [3.0, 5.36, 7.56], [5.92, 4.37, 3.92], [0.78, 4.11, 1.56]], "Ti": [[4.16, 9.41, 4.57], [6.12, 9.3, 0.32], [8.31, 3.45, 8.99], [5.44, 4.83, 2.12], [5.12, 4.47, 7.72], [5.32, 3.04, 10.63], [1.91, 5.46, 9.07], [8.96, 6.98, 4.79], [10.62, 9.09, 3.74], [2.57, 4.42, 5.85], [6.5, 2.6, 4.28], [7.41, 9.85, 3.32], [2.09, 3.5, 2.83], [0.28, 2.85, 0.19], [2.5, 8.26, 0.22], [0.39, 7.7, 7.11], [7.07, 0.51, 9.33], [4.96, 6.67, 10.2], [5.63, 6.16, 4.85], [10.56, 5.15, 2.96], [4.46, 10.43, 8.07], [0.19, 10.83, 6.15], [3.81, 7.25, 7.12]]}}, "density": {"method": "The volume that VASP's r²SCAN+rVV10 gave after the learned potential's quench.", "known_error": "It was 4% from the measured density (root mean square) in 45 oxide glasses and dense films.", "g_per_cm3": 4.06}, "thermal_conductivity": {"method": "Calculated by the harmonic theory of Allen and Feldman, in r²SCAN+rVV10 without spin, by our plane-wave PAW DFT code. That relaxed the cell's atoms again at its volume, to 0.003 eV/Å, and found its force constants by perturbation theory, at 500 eV and Γ. They were interpolated to 4×4×4 wavevectors, with the long-ranged forces of the Born charges. A mode's diffusivity sums its couplings to the others by the heat flux, and we gave that sum's delta function a Gaussian's standard deviation of 1.2 meV, which is four spacings of the lower half of the modes. The modes have Bose–Einstein statistics, and the structure is frozen at every temperature. Anharmonicity, the long free paths of sound waves, any electrons' heat and a film's interfaces are left out.", "known_error": "It usually reads low, and it failed its check on films. For about 55 bulk oxide glasses at room temperature, it gave a median 0.8 of the measured value, and 0.65 to 1.1 for eight in ten. About a quarter of those were measured as diffusivities, which we multiplied by our own heat capacities. For 19 oxide and nitride films the median was 0.8 too, but that range was 0.5 to 1.6, and it predicted the changes between one laboratory's films no better than assuming none. In–Zn and In–Ga–Zn oxides read 0.45 to 0.75, and no oxide of Hf or Zr could be checked. Other temperatures are nearly unchecked, and the cold values can be much lower still, as Si₃N₄'s was at 100 K.", "at_300_k_w_per_m_k": 0.992, "along_x_y_and_z_at_300_k_w_per_m_k": [0.954, 1.01, 1.01], "by_temperature_w_per_m_k": {"100 K": 0.462, "150 K": 0.666, "200 K": 0.812, "250 K": 0.917, "300 K": 0.992, "400 K": 1.09, "500 K": 1.15, "600 K": 1.18}}, "dielectric_response": {"method": "Perturbation theory in r²SCAN+rVV10 by our DFT code, on a shifted 2×2×2 mesh, with the ions' part from the harmonic modes at Γ. One soft mode can dominate that part in a cell.", "known_error": "These weren't themselves checked against measurements. In 356 oxide cells both constants were a median 2% above those of a method in VASP, whose static constant erred by about 25% against measured oxides. That one was 1.6 to 1.8 times too high for five of nine films with much La or Zr, and only 0.4 to 0.6 of the four highest measured constants, those of Nb₂O₅, SrTa₂O₆, LaLuO₃ and a bismuth borate.", "electronic_dielectric_constant": 5.24, "static_dielectric_constant": 28.2, "mean_born_charges_e": {"Nb": 6.47, "O": -2.66, "Ti": 5.41}}, "run_times": ["r²SCAN+rVV10 relaxation, perturbation theory with a field and Allen–Feldman sums in our DFT code (104 atoms): 660 s on 16 vCPUs (AMD EPYC)."]}